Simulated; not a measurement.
{"formula": "NiPS3", "space_group": "C2/m", "property": "relaxed structure and ground state", "method": {"name": "PBE+U (U = 6.2 eV on Ni)", "program": "dft", "in_general": "The crystal is relaxed with density functional theory in a plane-wave PAW code, using PBE+U, with spin. That is PBE, a GGA functional, with Dudarev's U of 2.4 eV on V, 2.8 eV on Cr, 3.9 eV on Mn, 3.5 eV on Fe, 3.32 eV on Co, 6.2 eV on Ni, 4.38 eV on Mo and 6.2 eV on W. DFT starts from a learned potential's guess (PET-MAD or PET-OMat) where that lies near the starting structure, and from the starting structure too where the guess goes far. A few collinear magnetic orders are tried wherever a moment survives, and the relaxation keeps the starting symmetry unless such an order, or an order of the orbitals, lowers it. All this is at 0 K, for perfectly ordered crystals, without zero-point energy, spin–orbit coupling or long-range dispersion forces. Each U acts on the metal's d orbitals, made orthogonal to its neighbours' orbitals. The values are those that Wang et al. use (2021, Sci. Rep. 11, 15496), but we refitted V's, Cr's and Fe's to measured enthalpies, since theirs act on other orbitals and are too strong on these. With a U the d electrons can settle in several states. So where a magnetic ion's electrons have a choice of orbitals, or a magnet has little or no gap, the DFT code searches for the lowest state within the cell. Where its orbitals have less symmetry than the crystal, the atoms are free to follow.", "caveats": ["The U was chosen for oxides and halides. In our tests with r²SCAN and its own U on 17 magnetic insulators of Cr to Ni with S, Se or Te, the gaps missed the measured ones by 0.6 eV on average with that U, and by 0.7 without. Those of Cr and Mn stayed too narrow, and those of FePS₃, La₂Co₂O₃Se₂ and NiS₂ became about 1 eV too wide. It also gave gaps of about 1.5 eV to NiS, which is probably a metal (Panda et al., arXiv:1311.7443), and to FeS as it relaxed from NiS's structure, though its real form has 0.04 (quoted by Ricci and Bousquet, arXiv:1511.01327)."]}, "notes": ["The U was chosen for oxides and halides. In our tests with r²SCAN and its own U on 17 magnetic insulators of Cr to Ni with S, Se or Te, the gaps missed the measured ones by 0.6 eV on average with that U, and by 0.7 without. Those of Cr and Mn stayed too narrow, and those of FePS₃, La₂Co₂O₃Se₂ and NiS₂ became about 1 eV too wide. It also gave gaps of about 1.5 eV to NiS, which is probably a metal (Panda et al., arXiv:1311.7443), and to FeS as it relaxed from NiS's structure, though its real form has 0.04 (quoted by Ricci and Bousquet, arXiv:1511.01327)."], "values": {"volume_Å3_per_atom": 22.61, "density_g_per_cm3": 2.73, "band_gap_eV": 2.05, "least_direct_gap_eV": 2.11, "magnetic_order": "antiferromagnetic", "net_spin_moment_μB_per_formula_unit": 0.0, "largest_atomic_spin_moment_μB": 1.57}, "structure": {"cell": {"a": 5.913, "b": 10.24, "c": 7.761, "beta": 105.74}, "sites": [["Ni", "4g", 0, 0.1668, 0], ["P", "4i", 0.4479, 0, 0.854], ["S", "4i", 0.238, 0, 0.2105], ["S", "8j", 0.2435, 0.3315, 0.2107]], "relaxed_in": "PBE+U (U = 6.2 eV on Ni)", "starting_structure": "a calculated one from the Materials Project", "before_relaxation": {"space_group": "C2/m", "cell": {"a": 5.82, "b": 10.084, "c": 6.896, "beta": 106.22}, "sites": [["Ni", "4g", 0, 0.1669, 0], ["P", "4i", 0.4448, 0, 0.8351], ["S", "4i", 0.2305, 0, 0.2293], ["S", "8j", 0.2492, 0.3271, 0.2292]]}}, "notes_on_the_results": {"notes": ["Relaxed NiPS₃: space group C2/m, 10 atoms in the primitive cell, 22.61 Å³ per atom, 2.73 g/cm³", "Neighbours: Ni has 6 S at 2.51 Å [NiS₆ octahedron, angles 85 to 96°]. P has 3 S at 2.05 Å and 1 P at 2.18 Å. S1 has 1 P at 2.05 Å and 2 Ni at 2.51 Å. S2 has 1 P at 2.05 Å and 2 Ni at 2.51 Å. The shortest Ni–Ni distance is 3.41 Å.", "The strongest bonds, judged by their lengths, form layers, and the shortest contact between those is S–S at 4.69 Å.", "Formation energy: not given, since in PBE+U it is measured from an energy of Ni fitted to oxides and halides, which may not hold here. In our tests in r²SCAN+U such fitted energies put FeS₂, MoS₂, VN, WC and NiAl 0.3 to 0.6 eV per atom above their measured enthalpies.", "Energy above competing phases: not given, for the same reason.", "Magnetism: antiferromagnetic, with no net moment. Spins are opposed in 1/3 of the Ni–Ni pairs at 3.41 Å. The spins form (110) layers 1.7 to 3.3 Å apart, two up and two down. The moments within atomic spheres, whose radii are about 0.4 of each atom's shortest bond and so grow with it, are Ni ±1.57; S1 ±0.05; S2 ±0.05 and 0.00 μB.", "This is the lowest state found from 16 collinear starts. On the structure relaxed from parallel spins, rougher runs with fewer k-points give the states these energies in meV per Ni, by the share of Ni–Ni pairs that are opposed: this order (1/3 at 3.42 Å and half at 7.71 Å), −29; 1/3 at 3.42 Å and all at 7.71 Å, −26; 1/3 at 3.42 Å and none at 7.71 Å, −25; all at 3.42 Å and all at 7.71 Å, −23; parallel, 0. With each relaxed and with the full k-points, this state lies 26 meV per Ni below parallel spins. The list leaves out further states, from −23 up.", "Occupations of the d shells' natural orbitals, out of 1 for each spin, with U = 6.2 eV on Ni: Ni, majority 1.00 × 4, 0.99 and minority 0.99 × 3, 0.23 × 2.", "Band gap (PBE+U): 2.05 eV, indirect. The least direct gap is 2.11 eV. That is in the zone of the magnetic cell, which is twice as large as the crystal's primitive cell and folds its bands."], "on_the_method": {"caveats": ["Formation energy: not given, since in PBE+U it is measured from an energy of Ni fitted to oxides and halides, which may not hold here. In our tests in r²SCAN+U such fitted energies put FeS₂, MoS₂, VN, WC and NiAl 0.3 to 0.6 eV per atom above their measured enthalpies."]}}, "run_times": {"this_calculation": ["PBE+U single point, 18 runs: from 4 s (10 atoms, 30 k-points, light settings) to 15 s (10 atoms, 180 k-points, spin-polarised, light settings) on 4 vCPUs (AMD EPYC), summing to 2.4 min.", "PBE+U single point, 3 runs (20 atoms, 80 k-points, spin-polarised, light settings): 6 to 10 s each on 16 vCPUs, summing to 24 s.", "PBE+U relaxation, 2 runs (10 atoms, spin-polarised): 9 s (45 k-points, 3 steps) and 30 s (48 k-points, 13 steps) on 4 vCPUs (AMD EPYC).", "PBE+U relaxation, 5 runs (spin-polarised): from 8 s (10 atoms, 180 k-points, 2 steps) to 25 s (20 atoms, 96 k-points, 2 steps) on 16 vCPUs, summing to 76 s.", "PBE+U single point with band energies, 3 runs (20 atoms, 96 k-points, spin-polarised): from 16 s (bands at 30 k-points) to 37 s (bands at 88 k-points) on 16 vCPUs, summing to 79 s.", "Together these used 60 vCPU-minutes."]}}